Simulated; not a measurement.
{"formula": "Hf4GaC2P", "space_group": "P-6m2", "property": "Bader charges", "method": {"name": "r²SCAN, with Bader's analysis of the density", "program": "our DFT code", "known_error": "In our tests on over 100 crystals, our DFT code's and VASP's mean charges of an element differed by 0.01 e in the median, and by about 0.3 e at most, in perchlorates, where our DFT code's match a calculation with all the electrons."}, "notes": ["Sites are numbered by element in the order of the structure's list, and are given only where an element's atoms differ by 0.05 e or more.", "A Bader charge is not an oxidation state: in a salt it's usually smaller, and in an alloy it also counts how the atoms share the space.", "Our own script averages the atoms' charges, and gives any maximum of the density on a bond between two like atoms of a non-metal or metalloid to those atoms.", "Electrons between the atoms, as in an electride, count as an atom's unless the density has a maximum there.", "The values leave out spin–orbit coupling."], "structure": {"cell": {"a": 3.356, "c": 12.87}, "sites": [["Hf", "2g", 0, 0, 0.3631], ["Hf", "2h", "1/3", "2/3", 0.1685], ["Ga", "1a", 0, 0, 0], ["C", "2i", "2/3", "1/3", 0.2638], ["P", "1d", "1/3", "2/3", 0.5]], "relaxed_in": "r²SCAN", "starting_structure": "a calculated one from the Open Quantum Materials Database"}, "values": {"mean_charges_e": {"Hf": 1.8, "Ga": -1.14, "C": -2.23, "P": -1.6}, "charges_of_unlike_sites_e": {"Hf1": 1.89, "Hf2": 1.71}, "mean_basin_volumes_Å3": {"Hf": 12.9, "Ga": 24.2, "C": 14.5, "P": 20.7}}, "ground_state": {"method": "r²SCAN", "program": "our DFT code", "energy_above_hull_meV_per_atom": 48, "magnetic_order": "none"}, "run_times": {"this_property": ["Our DFT code, r²SCAN single point with Bader charges (8 atoms, 900 k-points): 36 s on 4 vCPUs (AMD EPYC)."]}}